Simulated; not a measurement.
{"formula": "Cu3P8S6Cl3", "space_group": "Pnma", "property": "relaxed structure and formation energy", "method": {"name": "r²SCAN", "program": "dft", "known_error": "On compounds other than oxides and halides in our tests, it missed measured formation enthalpies by 0.06 eV per atom and volumes by 1.6% on average. Its competing phases and elements may have used any of our builds. Put on one zero, their energies agreed within 0.13 meV per atom in nine of ten, but about one magnetic run in fifty ended in another state."}, "notes": ["A learned potential took the relaxation's first steps, and DFT finished it. No distortion of lower symmetry was looked for, except any that an order of spins or orbitals brings, so the crystal may be unstable against one.", "The hull is built from a list of measured and predicted phases of these elements, in the same method. Most of those were relaxed by a learned potential and then loosely by DFT, which in a few left the potential's cell as it was.", "In our tests the cohesive energies of 22 transition metals missed by 0.4 eV per atom on average, and a compound carries its elements' errors in proportion.", "A label such as Cu1 counts that element's sites, in the structure's order.", "Our list of phases has no other structure of this formula, so none was compared.", "r²SCAN binds monovalent Cu in halides too weakly against divalent Cu and the metal, by 0.3 to 0.5 eV for each Cu atom in our tests against measurement. So it makes the real CuCl, CuBr and CuI unstable, and halides with less Cu too stable.", "r²SCAN puts Cu's and Ag's filled d levels too high, so such a compound's gap is typically 0.6 to 1.1 eV too narrow, and can close."], "structure": {"cell": {"a": 6.28, "b": 26.41, "c": 11.399}, "sites": [["Cu", "4c", 0.1943, 0.25, 0.1427], ["Cu", "8d", 0.2309, 0.0021, 0.3559], ["P", "8d", 0.0933, 0.1794, 0.0538], ["P", "8d", 0.1439, 0.0695, 0.9313], ["P", "8d", 0.1372, 0.5701, 0.9499], ["P", "8d", 0.1611, 0.6058, 0.131], ["S", "8d", 0.0796, 0.6304, 0.8363], ["S", "8d", 0.1084, 0.6825, 0.0947], ["S", "8d", 0.1685, 0.6299, 0.4899], ["Cl", "4c", 0.0592, 0.25, 0.3319], ["Cl", "8d", 0.1308, 0.5092, 0.6669]], "relaxed_in": "r²SCAN", "before_relaxation": {"source": "a calculated one from the Materials Project", "space_group": "Pnma", "cell": {"a": 6.355, "b": 26.56, "c": 11.609}, "sites": [["Cu", "4c", 0.1908, 0.25, 0.1428], ["Cu", "8d", 0.2288, 0.0021, 0.3551], ["P", "8d", 0.0902, 0.1792, 0.0523], ["P", "8d", 0.1398, 0.0693, 0.9318], ["P", "8d", 0.1409, 0.5702, 0.9512], ["P", "8d", 0.1629, 0.6059, 0.1301], ["S", "8d", 0.0835, 0.6304, 0.84], ["S", "8d", 0.1088, 0.6822, 0.0948], ["S", "8d", 0.1743, 0.6294, 0.4899], ["Cl", "4c", 0.0515, 0.25, 0.3288], ["Cl", "8d", 0.131, 0.5081, 0.6684]]}}, "values": {"formation_energy_eV_per_atom": -0.376, "energy_above_hull_meV_per_atom": 0, "cohesive_energy_eV_per_atom": 3.4, "band_gap_eV": 1.98, "gap_is_direct": false, "least_direct_gap_eV": 2.05, "density_g_per_cm3": 2.59, "volume_Å3_per_atom": 23.63, "magnetic_order": "none", "dimensions_of_bonding": 3, "is_polar": false, "nearest_neighbours_Å": {"P–S": 2.08, "Cu–P": 2.21, "Cu–Cl": 2.29}, "neighbours": {"Cu1 and Cu2": "2 P at 2.21 to 2.25 Å and 2 Cl at 2.29 to 2.33 Å [CuP₂Cl₂ tetrahedron, angles 104 to 118°]", "P1": "3 S (1 at 2.10 and 2 at 2.12 Å) and 1 Cu at 2.21 Å", "P2 and P3": "1 S at 2.08 to 2.09 Å, 1 Cu at 2.22 to 2.25 Å and 2 P at 2.23 to 2.27 Å", "P4": "1 S at 2.09 Å and 2 P at 2.26 and 2.27 Å", "S1, S2 and S3": "2 P at 2.08 to 2.12 Å (101 to 102° apart)", "Cl1 and Cl2": "2 Cu at 2.29 to 2.33 Å (118 to 119° apart)"}, "shortest_distances_of_other_pairs_Å": {"Cu–Cu": 3.96}, "lowest_mixture_of_other_formulas": [{"formula": "Cu7P12S9Cl7", "space_group": "P6_3mc", "share_of_atoms": 0.692, "formation_energy_eV_per_atom": -0.428, "structure_is_from": "the Materials Project"}, {"formula": "PS", "space_group": "P2_1/c", "share_of_atoms": 0.236, "formation_energy_eV_per_atom": -0.194, "structure_is_by_analogy": true}, {"formula": "Cu2P7", "space_group": "C2/m", "share_of_atoms": 0.052, "formation_energy_eV_per_atom": -0.154, "structure_is_from": "the Materials Project"}, {"formula": "PSCl3", "space_group": "P2_1/m", "share_of_atoms": 0.019, "formation_energy_eV_per_atom": -0.718, "structure_is_from": "Alexandria"}], "energy_above_that_mixture_meV_per_atom": -12}, "notes_on_the_results": {"notes": ["Through its 3 S, P1 shares corners with 3 P (P–S–P 101 to 102°). Through their 1 S, P2 to P4 each share a corner with 1 P (P–S–P 101 to 102°). That count leaves out Cu and Cl.", "The formation energy is relative to fcc Cu, black P (measured enthalpies usually start from red P or else from white P, which lies higher), orthorhombic S₈ and Cl₂ molecules.", "The PS in the mixture lies 30 meV per atom below a measured form, which is in space group C2/c (COD 2106562).", "The relaxed crystal is itself among the listed phases, one from the Materials Project, and the Materials Project or the COD lists a sample in its space group.", "No moments survive from a start with parallel spins.", "The band gap is indirect, from a point near k = (0, 0, 0.14) to a point near k = (0.32, 0, 0). The least direct gap lies at a point near k = (0, 0, 0.11). Here k is in the reciprocal axes of the conventional cell."]}, "run_times": {"relaxation_and_ground_state": ["The learned potential PET-MAD, first guess at the structure, which DFT may not use (80 atoms): 15 s on 4 vCPUs (AMD EPYC).", "r²SCAN single point, 2 runs (80 atoms): 15 s (6 k-points, spin-polarised) and 29 s (24 k-points) on 16 vCPUs (AMD EPYC).", "r²SCAN relaxation (80 atoms, 6 k-points, 6 steps): 24 s on 16 vCPUs (AMD EPYC).", "r²SCAN single point with band energies, 3 runs (80 atoms, 6 k-points): from 21 s (bands at 14 k-points) to 46 s (bands at 37 k-points) on 16 vCPUs (AMD EPYC), summing to 90 s.", "Together these used 43 vCPU-minutes."]}}